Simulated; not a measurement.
{"formula": "ZnIn2SeS3", "space_group": "P1", "property": "Bader charges", "method": {"name": "r²SCAN+rVV10, with Bader's analysis of the density", "program": "our DFT code", "known_error": "In our tests on over 100 crystals, our DFT code's and VASP's mean charges of an element differed by 0.01 e in the median, and by about 0.3 e at most, in perchlorates, where our DFT code's match a calculation with all the electrons."}, "notes": ["A Bader charge is not an oxidation state: in a salt it's usually smaller, and in an alloy it also counts how the atoms share the space.", "Our own script averages the atoms' charges, and gives any maximum of the density on a bond between two like atoms of a non-metal or metalloid to those atoms.", "The remaining notes are on the crystal's structure and ground state.", "The gap in r²SCAN+rVV10 is typically 20 to 30% too narrow, by our tests."], "values": {"mean_charges_e": {"Zn": 0.91, "In": 1.28, "Se": -0.75, "S": -0.91}, "mean_basin_volumes_Å3": {"Zn": 13.7, "In": 19.1, "Se": 31.9, "S": 29.1}}, "structure": {"cell": {"a": 5.517, "b": 5.527, "c": 6.79, "alpha": 113.39, "beta": 113.33, "gamma": 90.5}, "sites": [["Zn", "1a", 0, 0, 0], ["In", "1a", 0.5049, 0.492, 0.9967], ["In", "1a", 0.7464, 0.2371, 0.4915], ["Se", "1a", 0.1351, 0.6498, 0.7246], ["S", "1a", 0.3532, 0.3751, 0.2514], ["S", "1a", 0.6205, 0.0905, 0.744], ["S", "1a", 0.9047, 0.8644, 0.2512]], "relaxed_in": "r²SCAN+rVV10", "starting_structure": "a calculated one from the Open Quantum Materials Database"}, "ground_state": {"method": "r²SCAN+rVV10", "program": "our DFT code", "energy_above_hull_meV_per_atom": 25, "magnetic_order": "none"}, "run_times": {"this_property": ["Our DFT code, r²SCAN+rVV10 single point with Bader charges (7 atoms, 294 k-points): 15 s on 16 vCPUs (AMD EPYC)."]}}